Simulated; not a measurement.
{"fragment": "BN", "formula": "BN", "face": "Ru(10-15)", "about": "Part of a survey of atoms and small clusters of C, B, Si and P, some with N or O, which a precursor or co-reactant might leave in the thermal atomic layer deposition of Ru on itself. The slab was cut from the crystal at rev-vdW-DF2's lattice (a = 2.711, c = 4.276 Å), and is 7.2 Å thick, with its lowest 50% of atoms held. It has narrow (0001) terraces, between steps of both close-packed sorts. In rev-vdW-DF2's tests of this slab with Cl, CO and an adatom, a finer k-mesh than the energies' moved an energy of adsorption by up to 0.01 eV (0.6%), a wider cell (where the site was the same) by 0.01 eV (0.6%), and more held layers by 0.13 eV (7.0%), where the percentages are of those energies' mean size.", "method": "Plane-wave PAW DFT. rev-vdW-DF2 made the structures and vibrations, from starts that learned potentials proposed, and r²SCAN+rVV10, optB88-vdW and RPBE are single points on those structures. optB88-vdW is close kin to rev-vdW-DF2, so their agreement shows little, and RPBE has no dispersion, so it binds large fragments too weakly. A star marks what is adsorbed. Each fragment is alone in its cell on a clean face, where a film that grows is crowded and rough. Energies are electronic, with no zero-point energy unless they say so. The slab is Ru80, with its lowest 40 atoms held, in a cell of 1.35 nm² by 22.5 Å, with a dipole correction. Its k-mesh is 2×2 shifted for structures and 3×3 for energies, which are extrapolated from a Gaussian smearing of 0.2 eV. Each energy had a search for lower electronic states. rev-vdW-DF2's also tested for a magnet, and the other methods have spin only where it found one. Free molecules and solids were relaxed in rev-vdW-DF2 too, in cells and meshes of their own, and each method has one cutoff for them and the slab. Atoms count as bonded within 1.22 times the sum of their covalent radii plus 0.1 Å, and hollows of different stacking aren't told apart. Wavenumbers are with the slab held still, so by the reduced mass the stretch of a bond to one of its atoms is too low, by up to about half where that atom is much the lighter.", "search": "The learned potential PET-MAD relaxed 40 starts, which were made by docking it at random sites. It then tried 16 changes to the lowest. Another learned potential relaxed 48 more starts. DFT relaxed 4 of the proposed structures.", "known_errors": ["Against 9 binding energies of H, O and small molecules on Ru, Rh and Ir, derived from measurements, the mean absolute error was 0.33 eV (29% of the mean size) in rev-vdW-DF2, 0.49 (43%) in r²SCAN+rVV10, 0.33 (29%) in optB88-vdW and 0.29 (25%) in RPBE. In rev-vdW-DF2, all of them were too strong. RPBE's error is mostly that of NH₃ and two alkanes, which it binds too weakly or not at all. In rev-vdW-DF2, 7 differences between them of over 0.2 eV (0.61 on average) were 25% off, and 100% had the right sign. So rev-vdW-DF2 missed our pass mark (0.2 eV and 25%, with differences under 50% off and 85% right in sign). Trends between faces are barely tested. No measured case had a halogen, a precursor or a large ligand, or was on Mo or a compound.", "No measured case had B, Si, P, a bare cluster or a C–C scission, and the error in an energy of formation grows with each atom.", "A random 75 early fragments were searched again, about three times as hard and from another seed. In rev-vdW-DF2 that found a state over 0.1 eV lower (3% of a mean formation energy) in 6 of them, by at most 0.8 eV. The larger ones among them had had about 50 to 65 starts on PET-MAD, where later ones have 112."], "formation_energy_eV": {"reaction": "BH3(g) + NH3(g) → BN* + 3 H2(g)", "rev-vdW-DF2": -2.31, "r²SCAN+rVV10": -2.32, "optB88-vdW": -2.19, "RPBE": -1.64, "range": "0.68 eV, 32% of their mean size (0.13 eV without RPBE)", "signs": "agree"}, "in_rev-vdW-DF2": {"bonded": "B to 3 Ru; N to 2 Ru", "bonds_to_the_slab_Å": {"B1–Ru(s)": [2.14, 2.22, 2.22], "N2–Ru(s)": [2.01, 2.01]}, "own_bonds_Å": {"B1–N2": 1.4}, "bader_charge_e": -0.65, "bader_charges_e": {"B1": 0.78, "N2": -1.43}, "work_function_eV": {"clean": 4.87, "with_it": 4.99}, "d_band_centre_of_the_bonded_atoms_when_clean_eV": -1.45, "largest_move_of_a_slab_atom_Å": 0.12, "wavenumbers_cm-1": "233 293 338 378 523 1130", "poses_and_their_eV_above_it_on_the_structures_mesh": [["B to 3 Ru; N to 2 Ru", 0.0], ["B to 4 Ru; N to 3 Ru", 0.22], ["B to 5 Ru; N to 2 Ru", 0.42]], "structure_Å": "B1 0.00 0.00 0.16; N2 1.25 0.14 0.79; Ru(s) 0.38 -1.38 -1.54; Ru(s) 0.07 1.43 -1.54; Ru(s) -1.98 -0.21 -0.64; Ru(s) 2.60 -1.06 -0.08; Ru(s) 2.31 1.59 -0.08"}, "run_times": ["a search for a fragment's poses with the learned potential PET-MAD (82 atoms): 135 s on 16 vCPUs (AMD EPYC).", "relaxations with a learned potential, and not DFT (82 atoms): 6 s on one shared H100.", "rev-vdW-DF2 relaxation of a slab, 5 runs (80 to 82 atoms): 45 to 398 s each on 16 vCPUs (AMD EPYC, Intel Xeon).", "rev-vdW-DF2 single point on a slab, with a search for lower electronic states, 3 runs (80 to 82 atoms): 29 to 858 s each on 16 vCPUs (AMD EPYC, Intel Xeon).", "r²SCAN+rVV10 single point on a slab, with a search for lower electronic states, 2 runs (80 to 82 atoms): 156 to 474 s each on 16 vCPUs (AMD EPYC, Intel Xeon).", "optB88-vdW single point on a slab, with a search for lower electronic states, 2 runs (80 to 82 atoms): 54 to 65 s each on 16 vCPUs (AMD EPYC).", "RPBE single point on a slab, with a search for lower electronic states, 2 runs (80 to 82 atoms): 37 to 50 s each on 16 vCPUs (AMD EPYC).", "rev-vdW-DF2 force constants of an adsorbate by finite differences in the DFT code (82 atoms): 429 s on 16 vCPUs (Intel Xeon)."]}